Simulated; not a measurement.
{"formula": "Zr2FeNi3", "space_group": "R-3m", "property": "magnetic moments under pressure", "method": {"name": "r²SCAN, from cells of slightly less and more volume with the shape and atoms relaxed, at 0 K", "program": "dft", "known_error": "In our tests of r²SCAN on three strongly magnetic metals, the net moment's fall with pressure was within 12% of the measured one in two of them, but three times too small in YFe₂, and in 29 crystals whose d ln m/d ln V was 1 or more, another meta-GGA found no magnetic order in half, and typically differed by a factor of two in the rest."}, "notes": ["The remaining notes are on the crystal's structure and ground state.", "r²SCAN puts the magnetic metals Cr, Fe and Co too low in energy beside many of their compounds, so one that has been made can seem unstable, most of all where that element is among its competing phases.", "r²SCAN can give a metal moments that are too large, or that the real one lacks, and can choose the wrong order."], "values": {"log_moment_slope_with_log_volume": 2.01, "hydrostatic_bulk_modulus_GPa": 158}, "structure": {"cell": {"a": 4.983, "c": 11.877}, "sites": [["Zr", "6c", 0, 0, 0.3731], ["Fe", "3a", 0, 0, 0], ["Ni", "9d", 0.5, 0, 0.5]], "relaxed_in": "r²SCAN", "starting_structure": "a guess, made by putting other elements into another crystal's structure, and relaxing or resizing it with learned potentials"}, "ground_state": {"method": "r²SCAN", "program": "dft", "energy_above_hull_meV_per_atom": 83, "magnetic_order": "ferromagnetic"}, "notes_on_the_results": {"notes": ["With 2% less and more volume (steps of 0.02 in ln V), and the shape and atoms relaxed, in the same magnetic order, the pressure changes by +3.28 and −3.03 GPa, which is a bulk modulus of 158 GPa. Each 1% of volume changes a by 0.37% and c by 0.25%.", "The integral of the spin density's size, which is 0.90 μB per atom, changes by −4.20% when squeezed and by +3.84% when stretched, so d ln m/d ln V is 2.01. The net moment changes by −0.096 and +0.064 μB per formula unit."]}, "run_times": {"this_property": ["r²SCAN relaxation in a fixed cell, 5 runs (6 atoms, 10×10×10 k-mesh, spin-polarised): from 14 s (1 step) to 21 s (3 steps) on 16 vCPUs (Intel Xeon), summing to 88 s."]}}